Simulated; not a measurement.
{"formula": "Cr3Ir", "space_group": "Pm-3n", "property": "Raman spectrum", "method": {"name": "harmonic modes at Γ, from force constants by displacements in r²SCAN", "program": "The DFT code, with our own scripts for the modes and their symmetries", "known_error": "In our tests on 8 metals, half of 23 measured Raman lines were met within 2.1%, but three were 13 to 15% off."}, "notes": ["The lines' areas aren't calculated.", "The magnetic order has less symmetry than the atoms, and the modes are averaged over its domains, so any splitting that it causes is left out.", "Scattering by magnons is left out.", "The k-points can move a metal's low modes far: in our tests a denser mesh raised one by half in one metal, and made a large imaginary one real in another.", "The values leave out spin–orbit coupling.", "The remaining notes are on the crystal's structure and ground state.", "A real form can lie above another if it is made at high pressure or temperature. DFT can also misrank two forms, as r²SCAN puts rutile above anatase, and hcp Co above bcc.", "r²SCAN puts the magnetic metals Cr, Fe and Co too low in energy beside many of their compounds, so one that has been made can seem unstable, most of all where that element is among its competing phases.", "r²SCAN can give a metal moments that are too large, or that the real one lacks, and can choose the wrong order."], "caution": "Some of these results are doubtful; see the notes after them.", "values": {"lines_allowed_by_symmetry": 2, "strongest_line_cm-1": null, "strongest_line_percent_of_area": null, "strongest_line_efficiency_1e-9_per_cm_per_sr": null, "total_efficiency_1e-9_per_cm_per_sr": null, "lines": [{"frequency_cm-1": 255, "symmetry": "T2g", "kinetic_energy_and_motion": "Cr 100%"}, {"frequency_cm-1": 288, "symmetry": "Eg", "kinetic_energy_and_motion": "Cr 100%"}], "optical_modes_by_where_symmetry_allows_them": {"Raman": "Eg + T2g", "infrared": "2T1u", "neither Raman nor infrared": "A2g + T1g + 2T2u"}}, "structure": {"cell": {"a": 4.716}, "sites": [["Cr", "6c", 0.25, 0, 0.5], ["Ir", "2a", 0, 0, 0]], "relaxed_in": "r²SCAN", "starting_structure": "a measured one from the Crystallography Open Database"}, "ground_state": {"method": "r²SCAN", "program": "dft", "energy_above_hull_meV_per_atom": 89, "magnetic_order": "antiferromagnetic"}, "notes_on_the_results": {"notes": ["In r²SCAN the crystal has no gap, so any laser would be in resonance.", "A separate calculation of its harmonic spectrum, by frozen waves, found no imaginary mode at its own wavevectors.", "The remaining notes are on the crystal's structure and ground state.", "Another structure of this formula, one built by analogy with a form of Mn₃Ir, in space group Cmcm, lies 7 meV per atom below the crystal.", "In its magnetic order, a distortion strains the crystal by up to 1.2%, which is averaged out in the structure that is given."]}, "run_times": {"this_property": ["r²SCAN finite-difference Γ-point phonons with their ground state (8 atoms, 864 k-points, spin-polarised): 11 min on 16 vCPUs (AMD EPYC)."]}}